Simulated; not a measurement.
{"formula": "Cs3(B12H12)I", "space_group": "R-3m", "property": "band gap under pressure", "method": {"name": "r²SCAN, from cells of slightly less and more volume with the shape and atoms relaxed, at 0 K", "program": "dft", "known_error": "In our tests of r²SCAN on nine mostly stiff crystals without moments, the gap's dE/d ln V was on average 1.0 eV from the measured one and its dE/dP 7 meV per GPa, though a soft crystal's error per GPa can be many times that."}, "notes": ["The slopes leave out spin–orbit coupling, which can change them.", "The remaining notes are on the crystal's structure and ground state.", "The gap in r²SCAN is typically 20 to 30% too narrow, by our tests.", "With spin–orbit coupling a gap in r²SCAN is usually too narrow, so it needn't be nearer the real one than the gap without."], "values": {"gap_slope_with_pressure_meV_per_GPa": 114, "gap_slope_with_log_volume_eV": -1.47, "least_direct_gap_slope_with_log_volume_eV": -1.59, "hydrostatic_bulk_modulus_GPa": 12.9}, "structure": {"cell": {"a": 10.75, "c": 11.952}, "sites": [["Cs", "9d", 0.5, 0, 0.5], ["B", "18h", 0.0551, 0.9449, 0.3875], ["B", "18h", 0.0892, 0.9108, 0.5266], ["H", "18h", 0.0944, 0.9056, 0.3082], ["H", "18h", 0.1525, 0.8475, 0.5461], ["I", "3a", 0, 0, 0]], "relaxed_in": "r²SCAN", "starting_structure": "a calculated one from the Materials Project"}, "ground_state": {"method": "r²SCAN", "program": "dft", "energy_above_hull_meV_per_atom": 0, "band_gap_eV": 5.12, "band_gap_with_spin_orbit_eV": 4.86, "magnetic_order": "none"}, "notes_on_the_results": {"notes": ["With 2% less and more volume (steps of 0.02 in ln V), and the shape and atoms relaxed, the pressure changes by +0.27 and −0.24 GPa, which is a bulk modulus of 12.9 GPa. Each 1% of volume changes a by 0.32% and c by 0.37%.", "The r²SCAN gap changes by +27 meV when squeezed and by −31 meV when stretched, so dE/d ln V is −1.47 eV and dE/dP is 113.8 meV per GPa.", "The least direct gap changes by +32 meV when squeezed and by −32 meV when stretched, so its dE/d ln V is −1.59 eV and its dE/dP is 123.3 meV per GPa."]}, "run_times": {"this_property": ["r²SCAN relaxation in a fixed cell, 5 runs (28 atoms, 5×5×5 k-mesh): from 6 s (1 step) to 14 s (4 steps) on 16 vCPUs (AMD EPYC), summing to 50 s.", "r²SCAN single point with band energies, 3 runs (28 atoms): from 7 s (32 k-points, bands at 25 k-points) to 8 s (3×3×3 k-mesh, bands at 24 k-points) on 16 vCPUs (AMD EPYC), summing to 22 s.", "Together these used 19 vCPU-minutes."]}}